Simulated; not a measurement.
{"material": "AgTaO₃/BaTiO₃ on DyScO₃(001)", "family": "junctions of perovskite oxides", "design": {"substrate": "DyScO3", "face": "001", "first": "AgTaO3", "second": "BaTiO3"}, "junction": "AgTaO₃/BaTiO₃ on DyScO₃(001)", "structure": "perovskite", "substrate": "DyScO₃", "face": "(001)", "method": {"program": "dft", "version": "0.2.0 for most permittivities and relaxations of superlattices", "settings": "PAW at 520 eV. Each layer is relaxed in r²SCAN as a strained bulk crystal. Its band edges are those of a dielectric-dependent hybrid, which is PBE0 with its share of exact exchange set once to the inverse of the layer's electronic permittivity in r²SCAN. r²SCAN adds the shifts from a finer k-mesh and from spin–orbit coupling. The potentials at the atoms of an r²SCAN superlattice line up the two layers, whose middles are held while the interfaces relax, and the barriers are the mean of its two interfaces'."}, "check_against_measurements": {"summary": "The barrier for holes was compared with five measured junctions (Schafranek et al., 2011; Treske et al., 2015; Baniecki et al., 2017; Kim et al., 2019; Hoffmann et al., 2026), which are too few for a verdict. Two of the five are photoemission values that their authors think 0.3 and 0.4 eV too small, and two more junctions were left out since laboratories disagree. Its mean error was 0.58 eV in a value, more than the measured values' mean size of 0.34 eV, and 0.43 eV in a change between two junctions, which beats predicting no change (0.73 eV) only through one of the five. Two barriers calculated as 1.1 eV were measured as 0.16 and 0.30 eV, and one calculated as −0.54 eV as 0.15 eV. HSE06, which hadn't been chosen beforehand, did better on the same five, with 0.37 eV in a value and 0.16 eV in a change. The barrier for electrons did worse than predicting no change, with a mean error of 1.2 eV on six junctions, whose values were derived from valence offsets and gaps, or from tunnelling fits that their authors call underestimates (Kim et al., 2017 and 2019; Cho et al., 2021). Alloys and the gaps are unchecked.", "properties": {"barrier for holes": {"bar": "missed, with too few cases, an error in a change of 0.43 eV, against a bar of 0.35 and 0.73 for predicting no change, and an error in a value of 0.58 eV, against a bar of 0.17", "least_change_taken_as_resolved": "0.75 eV"}}, "failed": {"barrier for electrons": "an error in a change of 0.83 eV, against a bar of 0.13 and 0.27 for predicting no change"}}, "warnings": "An alloy is one small ordered cell, the interfaces are undoped, and the atoms don't vibrate. Whether a layer could be grown, or would relax its strain, separate or take another structure, is untested. Each bulk layer keeps a centre of inversion, so a ferroelectric is calculated unpolarised. The superlattice's free planes can polarise. In five junctions with a titanate, barring their moves in the plane changed the r²SCAN line-up by up to 0.05 eV. Relaxed in the DFT code's r²SCAN, eleven alloys' lattice constants lay from 0.1% below to 0.8% above the interpolated ones, so an alloy's strains can be out by that much. Two B cations in equal amounts are in rock-salt order, whose gap may be far from a random alloy's. The layers share an AO plane at one interface and a BO₂ plane at the other, and the barriers are the mean of the two. Those planes leave no charge even where the cations' valences differ, so any electron gas is left out.", "definitions": "The barrier for electrons is the second layer's conduction edge less the first's, and that for holes is the first's valence edge less the second's. Of the four methods, the last is the result, and the only one that the check against measurements speaks of. The substrate only sets the lattice in the plane. Strain is positive under tension, against a lattice that in an alloy is interpolated linearly between calculated ones.", "barriers_from_the_first_layer_into_the_second_eV": {"r²SCAN": {"electrons": -0.445, "holes": 0.292}, "HSE06": {"electrons": -0.392, "holes": 0.189}, "dielectric-dependent hybrid": {"electrons": -0.439, "holes": 0.211}, "that hybrid with spin–orbit coupling": {"electrons": -0.432, "holes": 0.308}}, "calculated_alignment": "staggered (type II)", "layers": [{"material": "AgTaO₃", "is_an_ordered_model_of_an_alloy": false, "strains_along_the_cell_vectors_in_the_plane_percent": [0.23, 0.23], "principal_strains_in_the_plane_percent": [0.23, 0.23], "strain_along_the_growth_percent": -0.08, "mean_bonds_A": {"Ta–O": 1.991}, "mean_B_O_B_angles_degrees": {"in the plane": 162.0, "across the plane": 161.7}, "electronic_permittivity_r2scan": 5.93, "share_of_exact_exchange": 0.169, "orbitals_of_the_edges_r2scan": {"valence": {"O 2p": 0.438, "Ag 4d": 0.557}, "conduction": {"Ta 5d": 1.0}}, "gap_eV": {"r²SCAN": 2.317, "HSE06": 3.428, "dielectric-dependent hybrid": 3.437, "that hybrid with spin–orbit coupling": 3.321}, "structure_before_relaxing_A": {"symbols": ["O", "O", "O", "O", "O", "O", "O", "O", "O", "O", "O", "O", "Ta", "Ta", "Ta", "Ta", "Ag", "Ag", "Ag", "Ag"], "cell": [[5.567, 0.0, 0.0], [0.0, 5.567, 0.0], [0.0, 0.0, 7.842991]], "positions": [[1.252575, 1.530925, -0.196088], [4.036075, 1.252575, 0.196088], [1.530925, 4.314425, -0.196088], [4.314425, 4.036075, 0.196088], [0.278331, 0.0, 1.960748], [2.505169, 2.7835, 1.960748], [1.530925, 1.252575, 4.117584], [4.314425, 1.530925, 3.725407], [1.252575, 4.036075, 4.117584], [4.036075, 4.314425, 3.725407], [-0.278331, 0.0, 5.882243], [3.061831, 2.7835, 5.882243], [0.0, 0.0, 0.0], [2.7835, 2.7835, 0.0], [0.0, 0.0, 3.921495], [2.7835, 2.7835, 3.921495], [2.7835, 0.0, 1.960748], [0.0, 2.7835, 1.960748], [2.7835, 0.0, 5.882243], [0.0, 2.7835, 5.882243]]}, "structure_after_relaxing_A": {"symbols": ["O", "O", "O", "O", "O", "O", "O", "O", "O", "O", "O", "O", "Ta", "Ta", "Ta", "Ta", "Ag", "Ag", "Ag", "Ag"], "cell": [[5.567, 0.0, 0.0], [0.0, 5.567, 0.0], [0.0, 0.1264, 7.847496]], "positions": [[1.236138, 1.672361, 7.624951], [4.019638, 1.237539, 0.222544], [1.547362, 4.455861, 7.624951], [4.330862, 4.021039, 0.222544], [0.315917, 0.0316, 1.961874], [2.467583, 2.8151, 1.961874], [1.547362, 1.300739, 4.146292], [4.330862, 1.609161, 3.701204], [1.236138, 4.084239, 4.146292], [4.019638, 4.392661, 3.701204], [5.251083, 0.0948, 5.885622], [3.099417, 2.8783, 5.885622], [0.0, 0.0, 0.0], [2.7835, 2.7835, 0.0], [0.0, 0.0632, 3.923748], [2.7835, 2.8467, 3.923748], [2.778934, 0.0316, 1.961874], [0.004566, 2.8151, 1.961874], [2.788066, 0.0948, 5.885622], [-0.004566, 2.8783, 5.885622]]}}, {"material": "BaTiO₃", "is_an_ordered_model_of_an_alloy": false, "strains_along_the_cell_vectors_in_the_plane_percent": [-1.45, -1.45], "principal_strains_in_the_plane_percent": [-1.45, -1.45], "strain_along_the_growth_percent": 1.09, "mean_bonds_A": {"Ti–O": 1.985}, "mean_B_O_B_angles_degrees": {"in the plane": 180.0, "across the plane": 180.0}, "electronic_permittivity_r2scan": 6.02, "share_of_exact_exchange": 0.166, "orbitals_of_the_edges_r2scan": {"valence": {"O 2p": 1.0}, "conduction": {"Ti 3d": 1.0}}, "gap_eV": {"r²SCAN": 2.164, "HSE06": 3.224, "dielectric-dependent hybrid": 3.209, "that hybrid with spin–orbit coupling": 3.198}, "structure_before_relaxing_A": {"symbols": ["O", "O", "O", "O", "O", "O", "O", "O", "O", "O", "O", "O", "Ti", "Ti", "Ti", "Ti", "Ba", "Ba", "Ba", "Ba"], "cell": [[5.567, 0.0, 0.0], [0.0, 5.567, 0.0], [0.0, 0.0, 8.05839]], "positions": [[1.252575, 1.530925, -0.201482], [4.036075, 1.252575, 0.201482], [1.530925, 4.314425, -0.201482], [4.314425, 4.036075, 0.201482], [0.278319, 0.0, 2.014597], [2.505181, 2.7835, 2.014597], [1.252575, 1.530925, 4.230677], [4.036075, 1.252575, 3.827713], [1.530925, 4.314425, 4.230677], [4.314425, 4.036075, 3.827713], [-0.278319, 0.0, 6.043792], [3.061819, 2.7835, 6.043792], [0.0, 0.0, 0.0], [2.7835, 2.7835, 0.0], [0.0, 0.0, 4.029195], [2.7835, 2.7835, 4.029195], [2.7835, 0.0, 2.014597], [0.0, 2.7835, 2.014597], [2.7835, 0.0, 6.043792], [0.0, 2.7835, 6.043792]]}, "structure_after_relaxing_A": {"symbols": ["O", "O", "O", "O", "O", "O", "O", "O", "O", "O", "O", "O", "Ti", "Ti", "Ti", "Ti", "Ba", "Ba", "Ba", "Ba"], "cell": [[5.567, 0.0, 0.0], [0.0, 5.567, 0.0], [0.0, 0.0, 8.074973]], "positions": [[1.391742, 1.391782, 8.074937], [4.175242, 1.391718, 3.6e-05], [1.391758, 4.175282, 8.074937], [4.175258, 4.175218, 3.6e-05], [3e-06, 4e-06, 2.018743], [2.783497, 2.783504, 2.018743], [1.391742, 1.391782, 4.037522], [4.175242, 1.391718, 4.037451], [1.391758, 4.175282, 4.037522], [4.175258, 4.175218, 4.037451], [5.566997, -4e-06, 6.056229], [2.783503, 2.783496, 6.056229], [0.0, 0.0, 0.0], [2.7835, 2.7835, 0.0], [0.0, 0.0, 4.037486], [2.7835, 2.7835, 4.037486], [2.78347, -1e-06, 2.018743], [3e-05, 2.783499, 2.018743], [2.78353, 1e-06, 6.056229], [-3e-05, 2.783501, 6.056229]]}}], "superlattice": {"thicknesses_A": {"AgTaO₃": 21.6, "BaTiO₃": 26.2}, "atoms_held": [1, 3, 6, 8, 11, 14, 17, 20, 23, 26, 29, 31, 34, 36, 39, 42, 45, 48, 51, 53, 56, 59, 63, 66, 70, 73, 76, 79, 82, 85, 89, 92, 95, 98, 102, 105, 108, 111, 115, 118], "structure_before_relaxing_A": {"symbols": ["O", "O", "O", "O", "O", "O", "O", "O", "O", "O", "O", "O", "O", "O", "O", "O", "O", "O", "O", "O", "O", "O", "O", "O", "O", "O", "O", "O", "O", "O", "O", "O", "O", "Ta", "Ta", "Ta", "Ta", "Ta", "Ta", "Ta", "Ta", "Ta", "Ta", "Ta", "Ag", "Ag", "Ag", "Ag", "Ag", "Ag", "Ag", "Ag", "Ag", "Ag", "Ag", "O", "O", "O", "O", "O", "O", "O", "O", "O", "O", "O", "O", "O", "O", "O", "O", "O", "O", "O", "O", "O", "O", "O", "O", "O", "O", "O", "O", "O", "O", "O", "O", "O", "O", "O", "O", "O", "O", "O", "Ti", "Ti", "Ti", "Ti", "Ti", "Ti", "Ti", "Ti", "Ti", "Ti", "Ti", "Ti", "Ti", "Ba", "Ba", "Ba", "Ba", "Ba", "Ba", "Ba", "Ba", "Ba", "Ba", "Ba", "Ba", "Ba"], "cell": [[5.567, 0.0, 0.0], [0.0, 5.567, 0.0], [0.0, 0.3476, 47.824276]], "positions": [[1.236138, 1.893561, 47.601731], [1.236138, 1.672361, 7.624951], [1.236138, 1.798761, 15.472447], [4.019638, 1.363939, 8.07004], [4.019638, 1.490339, 15.917536], [1.547362, 4.677061, 47.601731], [1.547362, 4.455861, 7.624951], [1.547362, 4.582261, 15.472447], [4.330862, 4.147439, 8.07004], [4.330862, 4.273839, 15.917536], [0.315917, 0.0316, 1.961874], [0.315917, 0.158, 9.80937], [0.315917, 0.2844, 17.656866], [2.467583, 2.8151, 1.961874], [2.467583, 2.9415, 9.80937], [2.467583, 3.0679, 17.656866], [1.547362, 1.300739, 4.146292], [1.547362, 1.427139, 11.993788], [1.547362, 1.553539, 19.841284], [4.330862, 1.609161, 3.701204], [4.330862, 1.735561, 11.5487], [4.330862, 1.861961, 19.396196], [1.236138, 4.084239, 4.146292], [1.236138, 4.210639, 11.993788], [1.236138, 4.337039, 19.841284], [4.019638, 4.392661, 3.701204], [4.019638, 4.519061, 11.5487], [4.019638, 4.645461, 19.396196], [5.251083, 0.0948, 5.885622], [5.251083, 0.2212, 13.733118], [3.099417, 2.8783, 5.885622], [3.099417, 3.0047, 13.733118], [3.099417, 3.1311, 21.580614], [0.0, 0.0, 0.0], [0.0, 0.1264, 7.847496], [0.0, 0.2528, 15.694992], [2.7835, 2.9099, 7.847496], [2.7835, 3.0363, 15.694992], [0.0, 0.0632, 3.923748], [0.0, 0.1896, 11.771244], [0.0, 0.316, 19.61874], [2.7835, 2.8467, 3.923748], [2.7835, 2.9731, 11.771244], [2.7835, 3.0995, 19.61874], [2.778934, 0.0316, 1.961874], [2.778934, 0.158, 9.80937], [2.778934, 0.2844, 17.656866], [0.004566, 2.8151, 1.961874], [0.004566, 2.9415, 9.80937], [0.004566, 3.0679, 17.656866], [2.788066, 0.0948, 5.885622], [2.788066, 0.2212, 13.733118], [5.562434, 2.8783, 5.885622], [5.562434, 3.0047, 13.733118], [5.562434, 3.1311, 21.580614], [1.391742, 1.739382, 23.599322], [1.391742, 1.739382, 31.674294], [1.391742, 1.739382, 39.749267], [4.175242, 1.739318, 23.599393], [4.175242, 1.739318, 31.674366], [4.175242, 1.739318, 39.74934], [4.175242, 1.391718, 3.6e-05], [1.391758, 4.522882, 23.599322], [1.391758, 4.522882, 31.674294], [1.391758, 4.522882, 39.749267], [4.175258, 4.522818, 23.599393], [4.175258, 4.522818, 31.674366], [4.175258, 4.522818, 39.74934], [4.175258, 4.175218, 3.6e-05], [3e-06, 0.347604, 25.6181], [3e-06, 0.347604, 33.693074], [3e-06, 0.347604, 41.768046], [2.783497, 3.131104, 25.6181], [2.783497, 3.131104, 33.693074], [2.783497, 3.131104, 41.768046], [1.391742, 1.739382, 27.636879], [1.391742, 1.739382, 35.711852], [1.391742, 1.739382, 43.786826], [4.175242, 1.739318, 27.636808], [4.175242, 1.739318, 35.711782], [4.175242, 1.739318, 43.786754], [1.391758, 4.522882, 27.636879], [1.391758, 4.522882, 35.711852], [1.391758, 4.522882, 43.786826], [4.175258, 4.522818, 27.636808], [4.175258, 4.522818, 35.711782], [4.175258, 4.522818, 43.786754], [5.566997, 0.347596, 21.580614], [5.566997, 0.347596, 29.655586], [5.566997, 0.347596, 37.73056], [5.566997, 0.347596, 45.805532], [2.783503, 3.131096, 29.655586], [2.783503, 3.131096, 37.73056], [2.783503, 3.131096, 45.805532], [0.0, 0.3476, 23.599357], [0.0, 0.3476, 31.67433], [0.0, 0.3476, 39.749304], [2.7835, 3.1311, 23.599357], [2.7835, 3.1311, 31.67433], [2.7835, 3.1311, 39.749304], [2.7835, 2.7835, 0.0], [0.0, 0.3476, 27.636844], [0.0, 0.3476, 35.711816], [0.0, 0.3476, 43.78679], [2.7835, 3.1311, 27.636844], [2.7835, 3.1311, 35.711816], [2.7835, 3.1311, 43.78679], [2.78347, 0.347599, 25.6181], [2.78347, 0.347599, 33.693074], [2.78347, 0.347599, 41.768046], [3e-05, 3.131099, 25.6181], [3e-05, 3.131099, 33.693074], [3e-05, 3.131099, 41.768046], [2.78353, 0.347601, 21.580614], [2.78353, 0.347601, 29.655586], [2.78353, 0.347601, 37.73056], [2.78353, 0.347601, 45.805532], [5.56697, 3.131101, 29.655586], [5.56697, 3.131101, 37.73056], [5.56697, 3.131101, 45.805532]]}, "structure_after_relaxing_A": {"symbols": ["O", "O", "O", "O", "O", "O", "O", "O", "O", "O", "O", "O", "O", "O", "O", "O", "O", "O", "O", "O", "O", "O", "O", "O", "O", "O", "O", "O", "O", "O", "O", "O", "O", "Ta", "Ta", "Ta", "Ta", "Ta", "Ta", "Ta", "Ta", "Ta", "Ta", "Ta", "Ag", "Ag", "Ag", "Ag", "Ag", "Ag", "Ag", "Ag", "Ag", "Ag", "Ag", "O", "O", "O", "O", "O", "O", "O", "O", "O", "O", "O", "O", "O", "O", "O", "O", "O", "O", "O", "O", "O", "O", "O", "O", "O", "O", "O", "O", "O", "O", "O", "O", "O", "O", "O", "O", "O", "O", "O", "Ti", "Ti", "Ti", "Ti", "Ti", "Ti", "Ti", "Ti", "Ti", "Ti", "Ti", "Ti", "Ti", "Ba", "Ba", "Ba", "Ba", "Ba", "Ba", "Ba", "Ba", "Ba", "Ba", "Ba", "Ba", "Ba"], "cell": [[5.567, 0.0, 0.0], [0.0, 5.567, 0.0], [0.0, 0.3476, 47.824276]], "positions": [[1.413897, 1.755056, 47.726741], [1.236138, 1.672361, 7.624951], [1.20862, 1.827463, 15.508152], [4.019638, 1.363939, 8.07004], [3.992698, 1.459355, 15.908905], [1.41663, 4.513988, 47.723877], [1.547362, 4.455861, 7.624951], [1.579772, 4.609941, 15.470684], [4.330862, 4.147439, 8.07004], [4.370219, 4.23658, 15.87923], [0.245069, -0.008806, 1.999487], [0.315917, 0.158, 9.80937], [0.250912, 0.264014, 17.649421], [2.558407, 2.78079, 1.988221], [2.467583, 2.9415, 9.80937], [2.539588, 3.147646, 17.645541], [1.591292, 1.277458, 4.13361], [1.547362, 1.427139, 11.993788], [1.552335, 1.561166, 19.669814], [4.386789, 1.6763, 3.736961], [4.330862, 1.735561, 11.5487], [4.313391, 1.857334, 19.500756], [1.198274, 4.057747, 4.134911], [1.236138, 4.210639, 11.993788], [1.235263, 4.344947, 19.813654], [3.968296, 4.460894, 3.737059], [4.019638, 4.519061, 11.5487], [3.998896, 4.680411, 19.51049], [5.254532, 0.086041, 5.896275], [5.251083, 0.2212, 13.733118], [3.099993, 2.87119, 5.89461], [3.099417, 3.0047, 13.733118], [2.918393, 3.094173, 21.593989], [-0.025392, 0.017536, 0.049215], [0.0, 0.1264, 7.847496], [0.0155, 0.187628, 15.689357], [2.7835, 2.9099, 7.847496], [2.79002, 2.976252, 15.695028], [0.010637, 0.171974, 3.947235], [0.0, 0.1896, 11.771244], [0.000991, 0.302107, 19.624466], [2.777304, 2.955945, 3.947455], [2.7835, 2.9731, 11.771244], [2.768902, 3.088326, 19.626702], [2.803127, 0.097696, 1.910503], [2.778934, 0.158, 9.80937], [2.777238, 0.250696, 17.628684], [-0.040201, 2.872959, 1.90553], [0.004566, 2.9415, 9.80937], [0.004841, 3.034697, 17.671951], [2.790589, 0.119282, 5.899422], [2.788066, 0.2212, 13.733118], [5.562986, 2.90282, 5.899006], [5.562434, 3.0047, 13.733118], [5.538237, 3.107464, 21.825297], [1.441231, 1.734325, 23.624401], [1.391742, 1.739382, 31.674294], [1.349806, 1.727185, 39.741022], [4.205127, 1.703595, 23.665624], [4.175242, 1.739318, 31.674366], [4.151049, 1.736867, 39.743867], [4.172483, 1.405335, 0.063975], [1.444796, 4.504892, 23.607851], [1.391758, 4.522882, 31.674294], [1.349705, 4.537957, 39.740809], [4.222971, 4.525721, 23.644666], [4.175258, 4.522818, 31.674366], [4.150608, 4.528082, 39.743999], [4.176676, 4.16213, 0.062335], [0.014427, 0.33598, 25.637687], [3e-06, 0.347604, 33.693074], [0.00041, 0.352015, 41.79749], [2.778106, 3.126038, 25.629157], [2.783497, 3.131104, 33.693074], [2.772483, 3.135159, 41.703471], [1.356428, 1.726776, 27.651838], [1.391742, 1.739382, 35.711852], [1.404717, 1.751227, 43.789236], [4.138998, 1.740566, 27.646545], [4.175242, 1.739318, 35.711782], [4.19362, 1.744405, 43.766939], [1.355541, 4.522318, 27.654404], [1.391758, 4.522882, 35.711852], [1.40187, 4.535062, 43.788872], [4.138995, 4.509344, 27.648424], [4.175258, 4.522818, 35.711782], [4.194839, 4.541864, 43.767092], [5.513869, 0.388843, 21.591856], [5.559437, 0.344805, 29.664872], [5.566997, 0.347596, 37.73056], [5.530089, 0.353536, 45.868115], [2.778033, 3.127313, 29.661137], [2.783503, 3.131096, 37.73056], [2.814211, 3.138074, 45.736316], [-0.084055, 0.33572, 23.634693], [0.0, 0.3476, 31.67433], [0.045849, 0.348884, 39.689762], [2.707246, 3.109018, 23.635991], [2.7835, 3.1311, 31.67433], [2.834544, 3.132665, 39.787162], [2.702941, 2.805116, 0.14696], [0.062106, 0.340572, 27.64938], [0.0, 0.3476, 35.711816], [-0.040239, 0.341908, 43.692894], [2.84339, 3.124235, 27.654715], [2.7835, 3.1311, 35.711816], [2.747036, 3.125009, 43.864658], [2.781055, 0.335449, 25.647556], [2.78347, 0.347599, 33.693074], [2.779884, 0.34967, 41.756935], [-0.003607, 3.121758, 25.617411], [3e-05, 3.131099, 33.693074], [0.00221, 3.132531, 41.757482], [2.768213, 0.31321, 21.715109], [2.79258, 0.34442, 29.667782], [2.78353, 0.347601, 37.73056], [2.770664, 0.35264, 45.783424], [5.575687, 3.127887, 29.665316], [5.56697, 3.131101, 37.73056], [5.545481, 3.137423, 45.786005]]}}, "run_times": ["r²SCAN relaxation of a strained layer in the DFT code, 4 runs (20 atoms): 19 to 49 s each on 16 vCPUs (AMD EPYC, Intel Xeon).", "r²SCAN bands and permittivity of a strained layer in the DFT code, 2 runs (20 atoms): 41 to 189 s each on 16 vCPUs (AMD EPYC).", "r²SCAN, HSE06, dielectric-dependent hybrid and spin–orbit levels of a strained layer in the DFT code, 2 runs (20 atoms): 303 to 307 s each on 16 vCPUs (Intel Xeon).", "r²SCAN relaxation of the superlattice (120 atoms): 446 s on 16 vCPUs (Intel Xeon)."]}